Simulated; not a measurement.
{"formula": "In4Se3S", "space_group": "P6_3mc", "property": "band gap under pressure", "method": {"name": "r²SCAN+rVV10, from cells of slightly less and more volume with the shape and atoms relaxed, at 0 K", "program": "dft", "known_error": "In our tests of r²SCAN on nine mostly stiff crystals without moments, the gap's dE/d ln V was on average 1.0 eV from the measured one and its dE/dP 7 meV per GPa, though a soft crystal's error per GPa can be many times that."}, "notes": ["Its molecules, chains or layers are only weakly bound to one another, so the modulus, and any slope per GPa, is rough."], "caution": "Some of these results are doubtful; see the notes after them.", "structure": {"cell": {"a": 3.981, "c": 33.458}, "sites": [["In", "2a", 0, 0, 0], ["In", "2a", 0, 0, 0.0834], ["In", "2b", "1/3", "2/3", 0.2467], ["In", "2b", "1/3", "2/3", 0.3299], ["Se", "2a", 0, 0, 0.2083], ["Se", "2a", 0, 0, 0.3684], ["Se", "2b", "1/3", "2/3", 0.9615], ["S", "2b", "1/3", "2/3", 0.1164]], "relaxed_in": "r²SCAN+rVV10", "starting_structure": "a calculated one, made by putting other elements into a structure from the Materials Project or the Crystallography Open Database and relaxing it with the learned potential PET-OMat"}, "values": {"gap_slope_with_pressure_meV_per_GPa": -25.2, "gap_slope_with_log_volume_eV": 0.66, "least_direct_gap_slope_with_log_volume_eV": 0.66, "hydrostatic_bulk_modulus_GPa": 26.3}, "ground_state": {"method": "r²SCAN+rVV10", "program": "dft", "energy_above_hull_meV_per_atom": 8, "band_gap_eV": 0.9, "magnetic_order": "none"}, "notes_on_the_results": {"notes": ["With 2% less and more volume (steps of 0.02 in ln V), and the shape and atoms relaxed, the pressure changes by +0.58 and −0.47 GPa, which is a bulk modulus of 26.3 GPa. Each 1% of volume changes a by 0.18% and c by 0.64%.", "The r²SCAN+rVV10 gap changes by −12 meV when squeezed and by +15 meV when stretched, so dE/d ln V is 0.66 eV and dE/dP is −25.2 meV per GPa.", "The gap stays direct, so the least direct gap has nearly the same slope.", "A slope of under 1 eV in the volume is within the method's error, so even its sign is unsure.", "The remaining notes are on the crystal's structure and ground state.", "At its size, the gap in r²SCAN+rVV10 is typically 20 to 40% too narrow, by our tests, and can be under half the real one."]}, "run_times": {"this_property": ["r²SCAN+rVV10 relaxation in a fixed cell, 5 runs (16 atoms, 200 k-points): from 17 s (1 step) to 58 s (5 steps) on 16 vCPUs (AMD EPYC), summing to 3.1 min.", "r²SCAN+rVV10 single point with band energies, 3 runs (16 atoms, 64 k-points, bands at 19 k-points): 11 to 15 s each on 16 vCPUs (AMD EPYC), summing to 38 s.", "Together these used 59 vCPU-minutes."]}}